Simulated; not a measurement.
{"formula": "SnCl2", "space_group": "Pnma", "property": "relaxed structure and formation energy", "method": {"name": "r²SCAN+rVV10", "program": "our DFT code", "known_error": "On crystals of molecules or chains in our tests, it missed measured formation enthalpies by 0.07 eV per atom and volumes by 3% on average. Its competing phases and elements may have used any of our builds. Put on one zero, their energies agreed within 0.13 meV per atom in nine of ten, but about one magnetic run in fifty ended in another state."}, "notes": ["A learned potential took the relaxation's first steps, and DFT finished it. No distortion of lower symmetry was looked for, except any that an order of spins or orbitals brings, so the crystal may be unstable against one.", "The values with spin–orbit coupling rest on a further run, with no atom moved. All the others leave it out. In our tests on six compounds, our DFT code and VASP differed by 0.01 eV per atom on average in the coupling's effect on the formation energy.", "The hull is built from a list of measured and predicted phases of these elements, in the same method. Most of those were relaxed by a learned potential and then loosely by DFT, which in a few left the potential's cell as it was.", "A label such as Cl1 counts that element's sites, in the structure's order.", "The formation energy is relative to grey Sn and Cl₂ molecules.", "The gap of a halide in r²SCAN+rVV10 is typically 25 to 35% too narrow, by our tests."], "structure": {"cell": {"a": 7.827, "b": 4.316, "c": 9.304}, "sites": [["Sn", "4c", 0.2306, 0.25, 0.0708], ["Cl", "4c", 0.0226, 0.25, 0.8479], ["Cl", "4c", 0.1431, 0.25, 0.4222]], "relaxed_in": "r²SCAN+rVV10", "before_relaxation": {"source": "a calculated one from the Materials Project", "space_group": "P2_1/c", "cell": {"a": 9.63, "b": 4.325, "c": 15.984, "beta": 90.05}, "sites": [["Sn", "4e", 0.0618, 0.2404, 0.1141], ["Sn", "4e", 0.4383, 0.2474, 0.864], ["Cl", "4e", 0.079, 0.2487, 0.3226], ["Cl", "4e", 0.1468, 0.7476, 0.49], ["Cl", "4e", 0.3531, 0.7492, 0.7398], ["Cl", "4e", 0.4211, 0.2494, 0.5725]]}}, "values": {"formation_energy_eV_per_atom": -1.218, "energy_above_hull_meV_per_atom": 0, "cohesive_energy_eV_per_atom": 3.25, "band_gap_eV": 3.37, "gap_is_direct": false, "least_direct_gap_eV": 3.6, "density_g_per_cm3": 4.01, "volume_Å3_per_atom": 26.19, "magnetic_order": "none", "formation_energy_with_spin_orbit_eV_per_atom": -1.207, "band_gap_with_spin_orbit_eV": 3.31, "least_direct_gap_with_spin_orbit_eV": 3.54, "dimensions_of_bonding": 1, "is_polar": false, "nearest_neighbours_Å": {"Sn–Cl": 2.64}, "neighbours": {"Sn": "6 Cl at 2.64 to 3.23 Å [1 more Cl at 3.34 Å]", "Cl1": "3 Sn (1 at 2.64 and 2 at 3.03 Å)", "Cl2": "3 Sn (2 at 2.75 and 1 at 3.23 Å, the nearest two 104° apart)"}, "lowest_mixture_of_other_formulas": [{"formula": "SnCl4", "space_group": "P2_1/c", "share_of_atoms": 0.833, "formation_energy_eV_per_atom": -1.183, "structure_is_from": "the Materials Project"}, {"formula": "Sn", "share_of_atoms": 0.167}], "energy_above_that_mixture_meV_per_atom": -232}, "measured": ["Measured at an unlisted temperature: a = 7.793 Å, b = 4.430 Å and c = 9.207 Å (Acta Crystallographica 14, 1002, 1961; COD 2310517). The relaxed volume is 1.1% smaller. In the measured cell, the relaxed fractional coordinates put every atom within 0.03 Å of its measured place.", "The measured enthalpy of formation is −1.123 eV per atom, at 298 K, taken here to be of the form with space group Pnma (quoted by Wikipedia).", "The measured bulk modulus is 27.9 ± 2.1 GPa, at room temperature, by x-ray diffraction under pressure, on a powder (Smart et al., Physical Review B, 2023).", "The measured melting point is 520 K (quoted by Seko et al., arXiv:1310.1546, 2013).", "A measured enthalpy of formation is usually for about 298 K, and from the elements in their standard states. It includes zero-point motion and the heat that the compound and its elements take up from 0 K, which a calculated formation energy leaves out.", "Measured: band gap 3.9 eV (300 K, diffuse reflectance).", "Measured: band gap 3.9 eV.", "Measured: cohesive energy 217 kcal/mol (298 K).", "Measured: cohesive energy 207.9 kcal/mol (atomization energy from thermochemical data).", "Measured: cohesive energy 3.13 eV per atom (heats of formation).", "Measured: density 3.95 g/cm³ (given as specific gravity).", "Measured: density 3.9 g/cm³ (298 K).", "Measured: density 3.95 g/cm³ (orthorhombic, 298 K).", "Measured: formation enthalpy -81.1 kcal/mol, or -1.17 eV/atom (291 K).", "Measured: formation enthalpy -325.1 kJ/mol (298 K).", "Measured: formation enthalpy -325 kJ/mol (298 K).", "Measured: volume 26.49 Å³/atom (diffraction)."], "notes_on_the_results": {"notes": ["The crystal's relaxation began in space group P2_1/c with 24 atoms in the primitive cell, and ended within 0.03 Å of the higher symmetry of space group Pnma.", "Through its 6 Cl, Sn shares edges with 6 Sn.", "The strongest bonds, judged by their lengths, form chains, and the shortest contact between those is Sn–Cl at 3.23 Å.", "Another structure of this formula, one built by analogy with a form of SnBr₂, in space group P6_3/m, lies 5 meV per atom above the crystal, which counts as a tie, and its volume is about 4% larger.", "No moments survive from a start with parallel spins.", "The band gap is indirect, from a point near k = (0, 0.33, 0) to the zone-boundary point k = (0.5, 0, 0.5). The least direct gap lies at a point near k = (0.43, 0, 0.22). Here k is in the reciprocal axes of the conventional cell."]}, "run_times": {"relaxation_and_ground_state": ["The learned potential PET-MAD, first guess at the structure, which DFT may not use (24 atoms): 15 s on 4 vCPUs (AMD EPYC).", "Our DFT code, r²SCAN+rVV10 single point (24 atoms, 16 k-points, spin-polarised): 9 s on 16 vCPUs (AMD EPYC).", "Our DFT code, r²SCAN+rVV10 single point, 2 runs (12 atoms): 5 s (24 k-points) and 11 s (36 k-points, spin-polarised) on 4 vCPUs (Intel Xeon).", "Our DFT code, r²SCAN+rVV10 relaxation, 3 runs: from 7 s (12 atoms, 126 k-points, 2 steps) to 18 s (24 atoms, 16 k-points, 9 steps) on 16 vCPUs (AMD EPYC), summing to 40 s.", "Our DFT code, r²SCAN+rVV10 relaxation (12 atoms, 36 k-points, 2 steps): 9 s on 4 vCPUs (Intel Xeon).", "Our DFT code, r²SCAN+rVV10 single point with band energies (12 atoms, 36 k-points, bands at 69 k-points): 7 s on 16 vCPUs (AMD EPYC).", "Our DFT code, r²SCAN+rVV10 single point with band energies, 4 runs (12 atoms, 36 k-points): from 6 s (bands at 10 k-points) to 13 s (bands at 20 k-points) on 4 vCPUs, summing to 42 s.", "Our DFT code, r²SCAN+rVV10+SOC single point with band energies (12 atoms, 24 k-points, bands at 15 k-points): 11 s on 16 vCPUs (AMD EPYC).", "Together these used 23 vCPU-minutes."]}}